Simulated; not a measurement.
{"formula": "Sr2VN3", "space_group": "C2/c", "property": "infrared spectrum", "method": {"name": "r²SCAN, from the harmonic vibrations at Γ and the Born charges", "program": "dft", "known_error": "In our tests of r²SCAN on 200 measured infrared and Raman lines of 41 crystals, half of the frequencies were within 1.6% and nine in ten within 7%, soft ones worst, but no intensity was compared with a measurement."}, "notes": ["By symmetry, the optical modes are 17Ag + 19Bg, seen in Raman spectra alone; and 16Au + 17Bu, seen in infrared spectra alone.", "Only a few kinds of bond are examined in naming a mode's motion, so it may also stretch others.", "The lines are at their harmonic, transverse frequencies. Stability away from Γ wasn't calculated. Intensities are areas, averaged over directions and for a mole of the formula as it's written. A relative one has the largest as 100, and is null where symmetry forbids the line. Brackets give the direction of the field that is absorbed. Only the main shares of the kinetic energy are given.", "The remaining notes are on the crystal's structure and ground state.", "The gap in r²SCAN is typically 20 to 30% too narrow, by our tests."], "caution": "Some of these results are doubtful; see the notes after them.", "values": {"infrared_active_lines": 33, "strongest_line_cm-1": 714, "its_intensity_km_per_mol": 2050, "total_intensity_km_per_mol": 8545, "highest_polar_longitudinal_frequency_cm-1": 964, "lines": [{"frequency_cm-1": 57, "symmetry": "Au (∥ b)", "relative_intensity": 0, "raman_active": false, "kinetic_energy": "Sr 64%, N 29%"}, {"frequency_cm-1": 60, "symmetry": "Ag", "relative_intensity": null, "raman_active": true, "kinetic_energy": "N 53%, Sr 40%"}, {"frequency_cm-1": 63, "symmetry": "Bg", "relative_intensity": null, "raman_active": true, "kinetic_energy": "Sr 79%"}, {"frequency_cm-1": 76, "symmetry": "Bu (⊥ b)", "relative_intensity": 0, "raman_active": false, "kinetic_energy": "Sr 85%"}, {"frequency_cm-1": 87, "symmetry": "Bg", "relative_intensity": null, "raman_active": true, "kinetic_energy": "Sr 82%"}, {"frequency_cm-1": 94, "symmetry": "Ag", "relative_intensity": null, "raman_active": true, "kinetic_energy": "Sr 71%, V 17%"}, {"frequency_cm-1": 96, "symmetry": "Bu (⊥ b)", "relative_intensity": 6, "raman_active": false, "kinetic_energy": "Sr 77%"}, {"frequency_cm-1": 105, "symmetry": "Bg", "relative_intensity": null, "raman_active": true, "kinetic_energy": "Sr 96%"}, {"frequency_cm-1": 106, "symmetry": "Ag", "relative_intensity": null, "raman_active": true, "kinetic_energy": "Sr 73%, N 16%"}, {"frequency_cm-1": 108, "symmetry": "Ag", "relative_intensity": null, "raman_active": true, "kinetic_energy": "Sr 69%, N 28%"}, {"frequency_cm-1": 112, "symmetry": "Au (∥ b)", "relative_intensity": 0, "raman_active": false, "kinetic_energy": "Sr 73%, N 25%"}, {"frequency_cm-1": 125, "symmetry": "Bu (⊥ b)", "relative_intensity": 2, "raman_active": false, "kinetic_energy": "Sr 92%"}, {"frequency_cm-1": 126, "symmetry": "Au (∥ b)", "relative_intensity": 2, "raman_active": false, "kinetic_energy": "Sr 84%"}, {"frequency_cm-1": 131, "symmetry": "Au (∥ b)", "relative_intensity": 2, "raman_active": false, "kinetic_energy": "Sr 78%, N 16%"}, {"frequency_cm-1": 135, "symmetry": "Bu (⊥ b)", "relative_intensity": 13, "raman_active": false, "kinetic_energy": "N 54%, Sr 35%"}, {"frequency_cm-1": 139, "symmetry": "Bg", "relative_intensity": null, "raman_active": true, "kinetic_energy": "Sr 94%"}, {"frequency_cm-1": 139, "symmetry": "Ag", "relative_intensity": null, "raman_active": true, "kinetic_energy": "Sr 82%, N 17%"}, {"frequency_cm-1": 151, "symmetry": "Bg", "relative_intensity": null, "raman_active": true, "kinetic_energy": "Sr 89%"}, {"frequency_cm-1": 159, "symmetry": "Ag", "relative_intensity": null, "raman_active": true, "kinetic_energy": "Sr 96%"}, {"frequency_cm-1": 159, "symmetry": "Au (∥ b)", "relative_intensity": 0, "raman_active": false, "kinetic_energy": "Sr 90%"}, {"frequency_cm-1": 160, "symmetry": "Bu (⊥ b)", "relative_intensity": 0, "raman_active": false, "kinetic_energy": "Sr 99%"}, {"frequency_cm-1": 162, "symmetry": "Ag", "relative_intensity": null, "raman_active": true, "kinetic_energy": "Sr 85%"}, {"frequency_cm-1": 163, "symmetry": "Au (∥ b)", "relative_intensity": 0, "raman_active": false, "kinetic_energy": "Sr 65%, N 31%"}, {"frequency_cm-1": 166, "symmetry": "Bg", "relative_intensity": null, "raman_active": true, "kinetic_energy": "V 35%, N 34%, Sr 30%"}, {"frequency_cm-1": 169, "symmetry": "Bg", "relative_intensity": null, "raman_active": true, "kinetic_energy": "Sr 85%"}, {"frequency_cm-1": 184, "symmetry": "Au (∥ b)", "relative_intensity": 10, "raman_active": false, "kinetic_energy": "Sr 57%, V 21%, N 21%"}, {"frequency_cm-1": 196, "symmetry": "Ag", "relative_intensity": null, "raman_active": true, "kinetic_energy": "Sr 72%, N 16%"}, {"frequency_cm-1": 206, "symmetry": "Bu (⊥ b)", "relative_intensity": 4, "raman_active": false, "kinetic_energy": "N 59%, Sr 26%, V 15%"}, {"frequency_cm-1": 219, "symmetry": "Bg", "relative_intensity": null, "raman_active": true, "kinetic_energy": "N 52%, V 28%, Sr 20%"}, {"frequency_cm-1": 225, "symmetry": "Bu (⊥ b)", "relative_intensity": 16, "raman_active": false, "kinetic_energy": "N 37%, Sr 35%, V 28%"}, {"frequency_cm-1": 227, "symmetry": "Au (∥ b)", "relative_intensity": 0, "raman_active": false, "kinetic_energy": "N 95%"}, {"frequency_cm-1": 233, "symmetry": "Bg", "relative_intensity": null, "raman_active": true, "kinetic_energy": "N 66%, V 18%, Sr 16%"}, {"frequency_cm-1": 237, "symmetry": "Bu (⊥ b)", "relative_intensity": 0, "raman_active": false, "kinetic_energy": "N 47%, V 37%, Sr 16%"}, {"frequency_cm-1": 258, "symmetry": "Bg", "relative_intensity": null, "raman_active": true, "kinetic_energy": "V 50%, N 45%"}, {"frequency_cm-1": 269, "symmetry": "Bg", "relative_intensity": null, "raman_active": true, "kinetic_energy": "N 96%"}, {"frequency_cm-1": 269, "symmetry": "Ag", "relative_intensity": null, "raman_active": true, "kinetic_energy": "N 76%, V 20%"}, {"frequency_cm-1": 275, "symmetry": "Au (∥ b)", "relative_intensity": 6, "raman_active": false, "kinetic_energy": "N 76%"}, {"frequency_cm-1": 287, "symmetry": "Ag", "relative_intensity": null, "raman_active": true, "kinetic_energy": "N 78%, V 19%"}, {"frequency_cm-1": 297, "symmetry": "Bu (⊥ b)", "relative_intensity": 0, "raman_active": false, "kinetic_energy": "N 96%"}, {"frequency_cm-1": 344, "symmetry": "Ag", "relative_intensity": null, "raman_active": true, "kinetic_energy": "N 71%, V 27%"}, {"frequency_cm-1": 345, "symmetry": "Bg", "relative_intensity": null, "raman_active": true, "kinetic_energy": "N 87%"}, {"frequency_cm-1": 357, "symmetry": "Bu (⊥ b)", "relative_intensity": 0, "raman_active": false, "kinetic_energy": "N 81%, V 19%"}, {"frequency_cm-1": 358, "symmetry": "Au (∥ b)", "relative_intensity": 1, "raman_active": false, "kinetic_energy": "N 49%, V 47%"}, {"frequency_cm-1": 381, "symmetry": "Ag", "relative_intensity": null, "raman_active": true, "kinetic_energy": "N 95%"}, {"frequency_cm-1": 384, "symmetry": "Bu (⊥ b)", "relative_intensity": 15, "raman_active": false, "kinetic_energy": "N 69%, V 31%"}, {"frequency_cm-1": 386, "symmetry": "Au (∥ b)", "relative_intensity": 0, "raman_active": false, "kinetic_energy": "N 90%"}, {"frequency_cm-1": 406, "symmetry": "Au (∥ b)", "relative_intensity": 0, "raman_active": false, "kinetic_energy": "N 90%"}, {"frequency_cm-1": 408, "symmetry": "Bg", "relative_intensity": null, "raman_active": true, "kinetic_energy": "N 76%, V 23%"}, {"frequency_cm-1": 423, "symmetry": "Bu (⊥ b)", "relative_intensity": 5, "raman_active": false, "kinetic_energy": "N 80%, V 20%"}, {"frequency_cm-1": 425, "symmetry": "Ag", "relative_intensity": null, "raman_active": true, "kinetic_energy": "N 88%"}, {"frequency_cm-1": 426, "symmetry": "Bg", "relative_intensity": null, "raman_active": true, "kinetic_energy": "N 90%"}, {"frequency_cm-1": 460, "symmetry": "Bg", "relative_intensity": null, "raman_active": true, "kinetic_energy": "N 91%"}, {"frequency_cm-1": 467, "symmetry": "Bu (⊥ b)", "relative_intensity": 0, "raman_active": false, "kinetic_energy": "N 94%"}, {"frequency_cm-1": 497, "symmetry": "Au (∥ b)", "relative_intensity": 1, "raman_active": false, "kinetic_energy": "V 60%, N 40%"}, {"frequency_cm-1": 499, "symmetry": "Ag", "relative_intensity": null, "raman_active": true, "kinetic_energy": "V 55%, N 44%"}, {"frequency_cm-1": 529, "symmetry": "Au (∥ b)", "relative_intensity": 2, "raman_active": false, "kinetic_energy": "V 53%, N 47%"}, {"frequency_cm-1": 531, "symmetry": "Ag", "relative_intensity": null, "raman_active": true, "kinetic_energy": "V 58%, N 41%"}, {"frequency_cm-1": 713, "symmetry": "Bg", "relative_intensity": null, "raman_active": true, "kinetic_energy": "N 84%, V 16%", "motion": "stretches V–N"}, {"frequency_cm-1": 714, "symmetry": "Bu (⊥ b)", "relative_intensity": 100, "raman_active": false, "kinetic_energy": "N 82%, V 18%", "motion": "stretches V–N"}, {"frequency_cm-1": 721, "symmetry": "Bu (⊥ b)", "relative_intensity": 86, "raman_active": false, "kinetic_energy": "N 79%, V 21%", "motion": "stretches V–N"}, {"frequency_cm-1": 724, "symmetry": "Ag", "relative_intensity": null, "raman_active": true, "kinetic_energy": "N 69%, V 31%", "motion": "stretches V–N"}, {"frequency_cm-1": 735, "symmetry": "Bg", "relative_intensity": null, "raman_active": true, "kinetic_energy": "N 70%, V 29%", "motion": "stretches V–N"}, {"frequency_cm-1": 746, "symmetry": "Bu (⊥ b)", "relative_intensity": 51, "raman_active": false, "kinetic_energy": "N 69%, V 31%", "motion": "stretches V–N"}, {"frequency_cm-1": 749, "symmetry": "Au (∥ b)", "relative_intensity": 83, "raman_active": false, "kinetic_energy": "N 72%, V 28%", "motion": "stretches V–N"}, {"frequency_cm-1": 820, "symmetry": "Bg", "relative_intensity": null, "raman_active": true, "kinetic_energy": "N 80%, V 19%", "motion": "stretches V–N"}, {"frequency_cm-1": 836, "symmetry": "Ag", "relative_intensity": null, "raman_active": true, "kinetic_energy": "N 85%, V 15%", "motion": "stretches V–N"}, {"frequency_cm-1": 850, "symmetry": "Au (∥ b)", "relative_intensity": 0, "raman_active": false, "kinetic_energy": "N 84%, V 16%", "motion": "stretches V–N"}, {"frequency_cm-1": 946, "symmetry": "Bu (⊥ b)", "relative_intensity": 9, "raman_active": false, "kinetic_energy": "N 98%", "motion": "stretches V–N"}, {"frequency_cm-1": 961, "symmetry": "Bg", "relative_intensity": null, "raman_active": true, "kinetic_energy": "N 95%", "motion": "stretches V–N"}]}, "structure": {"cell": {"a": 5.703, "b": 10.987, "c": 12.296, "beta": 90.75}, "sites": [["Sr", "8f", 0.2456, 0.1109, 0.4228], ["Sr", "8f", 0.2464, 0.1973, 0.8539], ["V", "8f", 0.2449, 0.4978, 0.3359], ["N", "4e", 0, 0.0237, 0.25], ["N", "4e", 0, 0.5516, 0.25], ["N", "8f", 0.2239, 0.3399, 0.3666], ["N", "8f", 0.2394, 0.0894, 0.0467]], "relaxed_in": "r²SCAN", "starting_structure": "a calculated one from the Materials Project"}, "ground_state": {"method": "r²SCAN", "program": "dft", "energy_above_hull_meV_per_atom": 0, "magnetic_order": "none"}, "notes_on_the_results": {"notes": ["The second strongest line, at 721 cm⁻¹, is 86% as strong as the strongest, so a small error could make them change places.", "The Born charges, as means over directions and each element's atoms, are 2.45 for Sr, 3.84 for V and −2.91 for N. A line's dipole needn't follow from the mean Born charges, since their principal values run from 3.06 to 4.73 for V and from −6.93 to −1.16 for N."]}, "run_times": {"this_property": ["r²SCAN DFPT Γ-point phonons, permittivity and Born charges with their ground state (24 atoms, 48 k-points, further k-points of its own for the field's response): 99 s on 16 vCPUs (AMD EPYC)."]}}